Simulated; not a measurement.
{"material": "amorphous As₂S₃", "nominal_atomic_percent": {"As": 40.0, "S": 60.0}, "how_its_cells_were_made": "A learned potential (a NEP) cooled 6 melts of about 100 atoms (starting temperature 1200 K) at 0.7 K/ps, under 0.3 GPa, and another, PET-MAD, annealed them. VASP, in r²SCAN+rVV10 without spin, then relaxed each glass's atoms and volume at 0 K. The melts were cooled under a load, which was chosen to bring six trial glasses near their measured densities. So fast a quench leaves more disorder than a real glass has, and the composition may really crystallise or unmix.", "cell": "Number 4 of 6. One cell's values scatter about the glass's.", "atoms_in_the_cell": {"As": 40, "S": 60}, "structure": {"method": "A learned potential's quench, last relaxed in r²SCAN+rVV10 by our DFT code.", "cubic_cell_side_angstrom": 13.716, "positions_angstrom": {"As": [[3.82, 8.42, 9.71], [7.66, 2.9, 3.16], [11.42, 0.55, 0.04], [3.75, 9.21, 4.19], [11.69, 6.41, 4.97], [5.06, 0.19, 7.65], [11.32, 2.69, 10.96], [0.15, 5.02, 3.01], [8.14, 10.61, 12.28], [0.59, 7.77, 8.8], [7.82, 6.36, 11.21], [11.12, 2.07, 4.14], [0.9, 9.67, 11.79], [10.9, 3.64, 7.47], [1.42, 12.11, 7.61], [6.52, 5.37, 1.14], [0.06, 1.13, 8.67], [11.02, 8.07, 0.75], [8.64, 10.17, 2.13], [5.89, 11.89, 4.93], [9.91, 9.39, 5.41], [5.65, 12.06, 10.42], [8.15, 12.72, 13.65], [3.66, 5.81, 3.32], [9.89, 4.76, 0.12], [5.87, 8.84, 6.69], [2.31, 3.25, 0.5], [5.24, 3.58, 5.74], [3.13, 12.73, 2.15], [3.47, 0.25, 12.59], [8.56, 6.99, 7.57], [11.75, 12.43, 8.65], [8.91, 11.03, 9.08], [13.5, 13.13, 4.25], [1.08, 0.32, 1.55], [0.87, 6.09, 13.4], [7.58, 0.0, 4.99], [1.92, 9.46, 1.5], [0.73, 4.48, 7.53], [6.35, 4.09, 8.9]], "S": [[10.29, 12.34, 0.51], [9.88, 12.2, 7.39], [3.06, 2.46, 12.23], [2.75, 11.32, 0.45], [5.46, 0.35, 11.51], [1.39, 13.21, 9.61], [8.3, 8.98, 0.16], [5.89, 10.47, 12.05], [2.32, 8.31, 12.93], [4.42, 0.42, 0.94], [11.58, 5.12, 3.05], [3.31, 3.91, 4.65], [11.73, 8.61, 4.34], [11.37, 13.63, 4.87], [13.31, 1.44, 11.45], [7.79, 12.78, 10.14], [6.92, 8.2, 8.6], [2.43, 6.64, 9.56], [6.24, 1.17, 3.64], [9.65, 2.79, 5.77], [5.5, 5.33, 7.12], [0.12, 3.8, 0.28], [7.18, 9.13, 3.52], [8.33, 4.4, 12.2], [8.4, 7.85, 4.57], [5.96, 5.77, 3.34], [3.86, 9.35, 7.61], [8.66, 5.86, 1.73], [11.01, 6.46, 12.84], [1.81, 10.19, 3.93], [10.29, 8.48, 7.48], [12.23, 9.56, 13.72], [3.91, 2.26, 7.42], [7.19, 11.82, 1.78], [6.78, 10.96, 6.79], [2.38, 10.15, 10.1], [10.81, 11.17, 10.31], [12.77, 13.33, 12.16], [12.97, 5.91, 8.5], [9.95, 1.39, 12.16], [3.96, 8.52, 2.01], [0.21, 6.32, 4.98], [6.65, 3.1, 1.16], [7.12, 0.82, 7.06], [9.18, 5.86, 9.45], [0.47, 6.9, 1.81], [9.49, 1.69, 2.54], [5.78, 5.52, 10.53], [13.22, 12.49, 1.98], [0.65, 1.39, 3.52], [3.0, 5.34, 13.57], [4.17, 13.1, 5.76], [12.88, 3.16, 6.47], [3.4, 7.1, 5.13], [1.08, 3.11, 9.32], [1.01, 0.42, 6.64], [10.51, 1.92, 8.97], [4.25, 3.16, 9.21], [13.13, 11.0, 7.54], [13.22, 8.21, 10.73]]}}, "density": {"method": "The volume that VASP's r²SCAN+rVV10 gave after the learned potential's quench.", "known_error": "It was about 4% under the measured density in 32 chalcogenide glasses and films.", "g_per_cm3": 3.17}, "thermal_conductivity": {"method": "Calculated by the harmonic theory of Allen and Feldman, in r²SCAN+rVV10 without spin, by our plane-wave PAW DFT code. That relaxed the cell's atoms again at its volume, to 0.003 eV/Å, and found its force constants by perturbation theory, at 300 eV and Γ. They were interpolated to 4×4×4 wavevectors, with the long-ranged forces of the Born charges. A mode's diffusivity sums its couplings to the others by the heat flux, and we gave that sum's delta function a Gaussian's standard deviation of 0.56 meV, which is four spacings of the lower half of the modes. The modes have Bose–Einstein statistics, and the structure is frozen at every temperature. Anharmonicity, the long free paths of sound waves, any electrons' heat and a film's interfaces are left out.", "known_error": "It usually reads low, and it failed its check on changes. For about 35 chalcogenide glasses and films at room temperature, it gave a median of about 0.75 of the measured value, and 0.6 to 1.15 for eight in ten. Most bulk selenides read about 0.7, as did Ge₂Sb₂Te₅, the best-measured film, while one laboratory's films and two Te-rich glasses mostly read high. It followed the changes among bulk Ge–Ga–Se glasses, but among like tellurides it did worse than assuming none. Other temperatures are unchecked, and many such glasses soften or crystallise below 600 K.", "at_300_k_w_per_m_k": 0.209, "along_x_y_and_z_at_300_k_w_per_m_k": [0.196, 0.21, 0.222], "by_temperature_w_per_m_k": {"100 K": 0.169, "150 K": 0.189, "200 K": 0.2, "250 K": 0.206, "300 K": 0.209, "400 K": 0.213, "500 K": 0.215, "600 K": 0.216}}, "dielectric_response": {"method": "Perturbation theory in r²SCAN+rVV10 by our DFT code, on one shifted k-point, with the ions' part from the harmonic modes at Γ. One soft mode can dominate that part in a cell.", "known_error": "These weren't checked against measurements, and defect levels in a quenched cell's gap can inflate them. In 99 chalcogenide cells the electronic constant was a median 6% above that of a method in VASP, and the static one 9%.", "electronic_dielectric_constant": 6.64, "static_dielectric_constant": 12.5, "mean_born_charges_e": {"As": 2.0, "S": -1.33}}, "run_times": ["r²SCAN+rVV10 relaxation, perturbation theory with a field and Allen–Feldman sums in our DFT code (100 atoms): 710 s on 16 vCPUs (AMD EPYC)."]}